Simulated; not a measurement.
{"formula": "LiY2NbO6", "space_group": "P2_1/c", "property": "relaxed structure and formation energy", "method": {"name": "r²SCAN", "program": "dft", "known_error": "On oxides and halides in our tests, it missed measured formation enthalpies by 0.07 eV per atom and volumes by 1% on average. Its competing phases and elements may have used any of our builds. Put on one zero, their energies agreed within 0.13 meV per atom in nine of ten, but about one magnetic run in fifty ended in another state."}, "notes": ["The hull is built from a list of measured and predicted phases of these elements, in the same method. Most of those were relaxed by a learned potential and then loosely by DFT, which in a few left the potential's cell as it was.", "In our tests the cohesive energies of 22 transition metals missed by 0.4 eV per atom on average, and a compound carries its elements' errors in proportion.", "A label such as O1 counts that element's sites, in the structure's order.", "The formation energy is relative to bcc Li, hcp Y (ferromagnetic in r²SCAN, unlike the real metal; the moments lower that metal by about 40 meV per Y atom), bcc Nb and O₂ molecules.", "Our list of phases has no other structure of this formula, so none was compared.", "In a wide-gap oxide of Ti, V, Nb, Ta, Mo or W, the gap in r²SCAN is typically 0 to 15% below the measured edge of absorption, by our tests."], "values": {"formation_energy_eV_per_atom": -3.341, "energy_above_hull_meV_per_atom": 37, "cohesive_energy_eV_per_atom": 6.67, "band_gap_eV": 4.07, "gap_is_direct": false, "least_direct_gap_eV": 4.22, "density_g_per_cm3": 5.25, "volume_Å3_per_atom": 11.82, "magnetic_order": "none", "dimensions_of_bonding": 3, "is_polar": false, "nearest_neighbours_Å": {"Nb–O": 1.98, "Li–O": 2.11, "Y–O": 2.22}, "neighbours": {"Li": "6 O (2 at 2.11, 2 at 2.15 and 2 at 2.24 Å) [LiO₆ octahedron, angles 84 to 96°]", "Y": "8 O at 2.22 to 2.98 Å [1 more O at 3.31 Å]", "Nb": "6 O (4 at 1.98 and 2 at 2.00 Å) [NbO₆ octahedron]", "O1": "1 Nb at 1.98 Å, 1 Li at 2.11 Å and 3 Y (1 at 2.28, 1 at 2.51 and 1 at 2.69 Å)", "O2": "1 Nb at 2.00 Å, 1 Li at 2.15 Å and 3 Y (1 at 2.26, 1 at 2.42 and 1 at 2.98 Å)", "O3": "1 Nb at 1.98 Å, 2 Y at 2.22 and 2.28 Å and 1 Li at 2.24 Å"}, "shortest_distances_of_other_pairs_Å": {"Li–Y": 3.09, "Y–Nb": 3.17, "Y–Y": 3.69, "Li–Nb": 3.89}, "lowest_mixture_of_other_formulas": [{"formula": "Y11Nb3O24", "space_group": "P1", "share_of_atoms": 0.633, "formation_energy_eV_per_atom": -3.681, "structure_is_by_analogy": true}, {"formula": "Li3NbO4", "space_group": "I-43m", "share_of_atoms": 0.267, "formation_energy_eV_per_atom": -2.628, "structure_is_from": "the Materials Project"}, {"formula": "YNbO4", "space_group": "C2/c", "share_of_atoms": 0.1, "formation_energy_eV_per_atom": -3.463, "structure_is_from": "the Materials Project"}], "energy_above_that_mixture_meV_per_atom": 37}, "structure": {"cell": {"a": 5.336, "b": 5.651, "c": 9.327, "beta": 122.81}, "sites": [["Li", "2a", 0, 0, 0], ["Y", "4e", 0.216, 0.0696, 0.7428], ["Nb", "2d", 0.5, 0, 0.5], ["O", "4e", 0.1445, 0.1871, 0.4432], ["O", "4e", 0.2433, 0.7106, 0.4237], ["O", "4e", 0.3966, 0.0573, 0.2641]], "relaxed_in": "r²SCAN", "before_relaxation": {"source": "a guess, made by putting other elements into a known structure and scaling its cell", "space_group": "P2_1/c", "cell": {"a": 5.455, "b": 5.609, "c": 9.43, "beta": 125.03}, "sites": [["Li", "2a", 0, 0, 0], ["Y", "4e", 0.2379, 0.0521, 0.7481], ["Nb", "2d", 0.5, 0, 0.5], ["O", "4e", 0.1618, 0.1911, 0.4528], ["O", "4e", 0.2596, 0.7107, 0.4482], ["O", "4e", 0.352, 0.0308, 0.2565]]}}, "notes_on_the_results": {"notes": ["DFT reaches this structure both by itself and after a learned potential has taken the relaxation's first steps. No distortion of lower symmetry was looked for, except any that an order of spins or orbitals brings, so the crystal may be unstable against one.", "Through its 6 O, Li shares faces with 2 Y, edges with 4 Y, and corners with 2 Y and 6 Nb. Through its 8 O, Y shares faces with 1 Li and 1 Nb, edges with 2 Li, 4 Y and 2 Nb, and corners with 1 Li, 6 Y and 1 Nb. Through its 6 O, Nb shares faces with 2 Y, edges with 4 Y, and corners with 6 Li and 2 Y.", "No moments survive from a start with parallel spins.", "The band gap is indirect, from a point near k = (0.17, 0.39, −0.1) to the zone-boundary point k = (0.5, 0, 0). The least direct gap lies at a point near k = (0.5, 0, −0.2). Here k is in the reciprocal axes of the conventional cell."]}, "run_times": {"relaxation_and_ground_state": ["The learned potential PET-MAD, first guess at the structure, which DFT may not use (20 atoms): 15 s on 4 vCPUs (AMD EPYC).", "r²SCAN single point, 2 runs (20 atoms, spin-polarised): 16 s (36 k-points) and 20 s (40 k-points) on 4 vCPUs (Intel Xeon).", "r²SCAN single point (20 atoms, 168 k-points): 13 s on 16 vCPUs (Intel Xeon).", "r²SCAN relaxation (20 atoms, 40 k-points, 5 steps): 15 s on 16 vCPUs (Intel Xeon).", "r²SCAN relaxation (20 atoms, 24 k-points, 6 steps): 22 s on 4 vCPUs (Intel Xeon).", "r²SCAN single point with band energies, 2 runs (20 atoms, 36 k-points): 8 s (bands at 100 k-points) and 10 s (bands at 68 k-points) on 16 vCPUs (Intel Xeon).", "Together these used 17 vCPU-minutes."]}}